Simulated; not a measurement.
{"formula": "CdZn4Te4Se", "space_group": "Imm2", "property": "surface energy and band edges", "of": {"face": "(1 0 0)", "termination": "CdZn4Te4Se, with CdZn4Te4Se at 2.15 Å beneath it as cut"}, "method": {"name": "r²SCAN+rVV10 on a slab, with HSE06 for the band edges that are marked so", "program": "dft", "known_error": "In our tests on ten faces, ionisation energies were on average 0.4 eV off in HSE06 and 0.8 in r²SCAN, and up to 1.1 and 1.7 too low (MgO), and seven faces' affinities 0.3 and 0.4 eV off on average, and up to 0.9 and 1.2; the surface energy is untested."}, "notes": ["Those differ slightly, which adds to the error of any difference between the runs, and can by itself fail a check.", "The cut breaks 6.1 Zn–Te (2.63 to 2.64 Å) and 1.5 Cd–Se (2.65 Å) bonds per nm², for the two new faces together.", "The slab is bare and stoichiometric. A learned potential (PET-OMat) chose its cut and starting positions, from which r²SCAN+rVV10 relaxed it, with its middle held. A reconstruction may have been missed.", "The remaining notes are on the crystal's structure and ground state.", "The gap in r²SCAN+rVV10 is typically 20 to 30% too narrow, by our tests.", "With spin–orbit coupling a gap in r²SCAN+rVV10 is usually too narrow, so it needn't be nearer the real one than the gap without."], "structure": {"cell": {"a": 4.304, "b": 21.417, "c": 6.097}, "sites": [["Cd", "2a", 0, 0, 0], ["Zn", "4d", 0, 0.2029, 0.0334], ["Zn", "4d", 0, 0.4032, 0.0313], ["Te", "4d", 0, 0.1029, 0.2845], ["Te", "4d", 0, 0.3027, 0.2844], ["Se", "2b", 0, 0.5, 0.2459]], "relaxed_in": "r²SCAN+rVV10", "starting_structure": "a calculated one, made by putting other elements into a structure from the Materials Project or the Crystallography Open Database and relaxing it with the learned potential PET-OMat", "slab": {"atoms": 80, "thickness_A": 17.2, "surface_cell": {"a": 6.1, "b": 21.42, "gamma": 90.0}}}, "values": {"surface_energy_J_per_m2": 0.44, "ionisation_energy_eV": 5.45, "electron_affinity_eV": 3.9, "ionisation_energy_hse06_eV": 5.71, "electron_affinity_hse06_eV": 3.68, "gap_at_face_eV": 1.56, "tensile_surface_stress_averaged_over_directions_N_per_m": 0.3, "outer_atoms_move_out_from_slab_middle_A": {"Te": 0.21, "Zn": -0.53, "Se": 0.16, "Cd": -0.56}}, "ground_state": {"method": "r²SCAN+rVV10", "program": "dft", "energy_above_hull_meV_per_atom": 13, "magnetic_order": "none"}, "notes_on_the_results": {"notes": ["The values leave out spin–orbit coupling, which takes the crystal's gap from 1.56 to 1.33 eV, and can move both band edges."]}, "run_times": {"this_property": ["The learned potential PET-OMat, first guess at the structure, which DFT may not use (10 atoms): 11 s on 4 vCPUs (AMD EPYC).", "The learned potential PET-OMat, screening and relaxations of candidate slabs, 3 runs (at most 128 atoms): from 43 s (1 face) to 3.4 min (14 faces) on 16 vCPUs (AMD EPYC), summing to 5.5 min.", "r²SCAN+rVV10 single point, 13 runs: from 11 s (10 atoms, 48 k-points) to 1.8 min (50 atoms, 4 k-points, cell with vacuum) on 4 vCPUs, summing to 8.4 min.", "r²SCAN+rVV10 single point, 4 runs (cell with vacuum): from 22 s (50 atoms, 2 k-points) to 74 s (80 atoms, 4 k-points) on 16 vCPUs (AMD EPYC), summing to 3.6 min.", "r²SCAN+rVV10 relaxation in a fixed cell, 3 runs (cell with vacuum): from 22 s (10 atoms, 12 k-points, 5 steps) to 2.4 min (50 atoms, 3 k-points, 4 steps) on 4 vCPUs, summing to 3.1 min.", "r²SCAN+rVV10 relaxation in a fixed cell, 5 runs (cell with vacuum): from 12 s (20 atoms, 12 k-points, 4 steps) to 1.8 min (80 atoms, 4 k-points, 5 steps) on 16 vCPUs (AMD EPYC), summing to 4.5 min.", "r²SCAN+rVV10 single point with band energies, 4 runs (cell with vacuum): from 36 s (20 atoms, 20 k-points, bands at 26 k-points) to 4.0 min (80 atoms, 4 k-points, bands at 14 k-points) on 16 vCPUs (AMD EPYC), summing to 8.5 min.", "r²SCAN+rVV10 single point with band energies, 2 runs (10 atoms, bands at 1 k-point): 7 s (25 k-points) and 18 s (48 k-points) on 4 vCPUs (AMD EPYC).", "HSE06 single point (10 atoms, 48 k-points): 24 s on 16 vCPUs (Intel Xeon).", "HSE06 single point, 4 runs (cell with vacuum): from 48 s (10 atoms, 6 k-points) to 31 min (50 atoms, 2 k-points) on 16 vCPUs (AMD EPYC), summing to 51 min.", "Together these used 20 vCPU-hours.", "These runs were for 4 cuts of its faces together."]}}